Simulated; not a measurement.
{"series": "Permittivity and gap: perovskite SrTiO₃, as a (001) film clamped to the lattice of an electrode", "what_changes": "the electrode", "about": "These values are gathered from the members' own records, and the series may have further members that aren't given here. A pair of members is compared in the methods that have both. The methods disagree on it if two put it in opposite orders, each by more than any stated margin, and it's otherwise too close to tell if one is within that margin. Signs are counted likewise. A percentage is null where the mean size is within the margin. Agreement between methods doesn't show that they're right.", "quantities": [{"quantity": "1000 over the static permittivity normal to the film", "methods_and_checks": ["DFT in VASP at 0 K, in small ordered cells, from structures that the learned potential PET-MAD proposed. Each functional has its own relaxations. A ferroelectric cell's permittivity is that of one frozen domain. So a dopant or strain that makes it more polar can lower it here, and yet raise it at room temperature, by bringing the Curie point nearer. No such permittivity has a check against measurements. Of the checks against measurements that bear on such cells, r²SCAN+rVV10 passed 2 and missed 3, as the members' records say. Undoped SrTiO₃ is slightly ferroelectric here in r²SCAN+rVV10 and PBEsol, but not in the LDA, so a change that undoes this can raise its permittivity. The real crystal isn't polar even when cold, because of its ions' quantum motion, which is left out here."], "members": [{"member": "BaSnO₃", "note": "By formal charges, its ions' shifts give a polarisation in µC/cm² of 43.1 in r²SCAN+rVV10, 45.8 in PBEsol and 44.7 in the LDA. Its own record lists a doubt.", "r²SCAN+rVV10": 28.3, "PBEsol": 25.8, "LDA": 28.7}, {"member": "CaRuO₃", "note": "By formal charges, its ions' shifts give a polarisation in µC/cm² of 16 in r²SCAN+rVV10, 17 in PBEsol and 12.1 in the LDA. Its own record lists a doubt.", "r²SCAN+rVV10": 18.2, "PBEsol": 19.8, "LDA": 11.9}, {"member": "LaNiO₃", "note": "By formal charges, its ions' shifts give a polarisation in µC/cm² of 17.2 in r²SCAN+rVV10, 18.5 in PBEsol and 14.1 in the LDA. Its own record lists a doubt.", "r²SCAN+rVV10": 20.7, "PBEsol": 22.7, "LDA": 15.5}, {"member": "SrIrO₃", "note": "By formal charges, its ions' shifts give a polarisation in µC/cm² of 16.7 in r²SCAN+rVV10, 18.6 in PBEsol and 15 in the LDA. Its own record lists a doubt.", "r²SCAN+rVV10": 4.6, "PBEsol": 3.5, "LDA": 6.0}, {"member": "SrMoO₃", "note": "By formal charges, its ions' shifts give a polarisation in µC/cm² of 21.8 in r²SCAN+rVV10, 23 in PBEsol and 20.4 in the LDA. Its own record lists a doubt.", "r²SCAN+rVV10": 8.5, "PBEsol": 6.9, "LDA": 9.5}, {"member": "SrNbO₃", "note": "By formal charges, its ions' shifts give a polarisation in µC/cm² of 30.6 in r²SCAN+rVV10, 31.9 in PBEsol and 30.3 in the LDA. Its own record lists a doubt.", "r²SCAN+rVV10": 16.3, "PBEsol": 14.4, "LDA": 17.1}, {"member": "SrRuO₃", "note": "By formal charges, its ions' shifts give a polarisation in µC/cm² of 11 in r²SCAN+rVV10, 14.2 in PBEsol and 6 in the LDA. Its own record lists a doubt.", "r²SCAN+rVV10": 1.4, "PBEsol": 3.9, "LDA": 2.1}, {"member": "SrVO₃", "note": "By formal charges, its ions' shifts give a polarisation in µC/cm² of 15.8 in r²SCAN+rVV10, 16.8 in PBEsol and 11.5 in the LDA. Its own record lists a doubt.", "r²SCAN+rVV10": 17.9, "PBEsol": 19.4, "LDA": 10.9}], "agreement": {"margin": 0.4, "all methods": {"on_each_member's_sign": {"agree": 8, "disagree": 0}, "on_each_pair's_order": {"agree": 23, "disagree": 3, "too_close_to_tell": 2}}, "PBEsol against r²SCAN+rVV10": {"on_each_member's_sign": {"agree": 8, "disagree": 0}, "on_each_pair's_order": {"agree": 26, "disagree": 0, "too_close_to_tell": 2}, "mean_difference": 0.0625, "mean_absolute_difference_as_percent_of_the_mean_size": 12.7, "mean_absolute_difference_in_changes_between_members_as_percent_of_their_mean_size": 22.3}, "LDA against r²SCAN+rVV10": {"on_each_member's_sign": {"agree": 8, "disagree": 0}, "on_each_pair's_order": {"agree": 24, "disagree": 3, "too_close_to_tell": 1}, "mean_difference": -1.77, "mean_absolute_difference_as_percent_of_the_mean_size": 19.7, "mean_absolute_difference_in_changes_between_members_as_percent_of_their_mean_size": 37.9}}}, {"quantity": "1000 over the mean static permittivity", "methods_and_checks": ["DFT in VASP at 0 K, in small ordered cells, from structures that the learned potential PET-MAD proposed. Each functional has its own relaxations. A ferroelectric cell's permittivity is that of one frozen domain. So a dopant or strain that makes it more polar can lower it here, and yet raise it at room temperature, by bringing the Curie point nearer. No such permittivity has a check against measurements. Of the checks against measurements that bear on such cells, r²SCAN+rVV10 passed 2 and missed 3, as the members' records say. Undoped SrTiO₃ is slightly ferroelectric here in r²SCAN+rVV10 and PBEsol, but not in the LDA, so a change that undoes this can raise its permittivity. The real crystal isn't polar even when cold, because of its ions' quantum motion, which is left out here."], "members": [{"member": "BaSnO₃", "note": "By formal charges, its ions' shifts give a polarisation in µC/cm² of 43.1 in r²SCAN+rVV10, 45.8 in PBEsol and 44.7 in the LDA. Its own record lists a doubt.", "r²SCAN+rVV10": 32.9, "PBEsol": 30.6, "LDA": 32.2}, {"member": "CaRuO₃", "note": "By formal charges, its ions' shifts give a polarisation in µC/cm² of 16 in r²SCAN+rVV10, 17 in PBEsol and 12.1 in the LDA. Its own record lists a doubt.", "r²SCAN+rVV10": 11.6, "PBEsol": 10.6, "LDA": 11.2}, {"member": "LaNiO₃", "note": "By formal charges, its ions' shifts give a polarisation in µC/cm² of 17.2 in r²SCAN+rVV10, 18.5 in PBEsol and 14.1 in the LDA. Its own record lists a doubt.", "r²SCAN+rVV10": 13.1, "PBEsol": 12.5, "LDA": 13.2}, {"member": "SrIrO₃", "note": "By formal charges, its ions' shifts give a polarisation in µC/cm² of 16.7 in r²SCAN+rVV10, 18.6 in PBEsol and 15 in the LDA. In the LDA a direction is too flat to resolve, so the value may be as low as 0. Its own record lists a doubt.", "r²SCAN+rVV10": 5.8, "PBEsol": 5.2, "LDA": 3.7}, {"member": "SrMoO₃", "note": "By formal charges, its ions' shifts give a polarisation in µC/cm² of 21.8 in r²SCAN+rVV10, 23 in PBEsol and 20.4 in the LDA. Its own record lists a doubt.", "r²SCAN+rVV10": 10.7, "PBEsol": 9.6, "LDA": 9.1}, {"member": "SrNbO₃", "note": "By formal charges, its ions' shifts give a polarisation in µC/cm² of 30.6 in r²SCAN+rVV10, 31.9 in PBEsol and 30.3 in the LDA. Its own record lists a doubt.", "r²SCAN+rVV10": 20.1, "PBEsol": 18.4, "LDA": 19.2}, {"member": "SrRuO₃", "note": "By formal charges, its ions' shifts give a polarisation in µC/cm² of 11 in r²SCAN+rVV10, 14.2 in PBEsol and 6 in the LDA. In r²SCAN+rVV10 and the LDA a direction is too flat to resolve, so the value may be as low as 0. Its own record lists a doubt.", "r²SCAN+rVV10": 2.0, "PBEsol": 3.5, "LDA": 2.2}, {"member": "SrVO₃", "note": "By formal charges, its ions' shifts give a polarisation in µC/cm² of 15.8 in r²SCAN+rVV10, 16.8 in PBEsol and 11.5 in the LDA. Its own record lists a doubt.", "r²SCAN+rVV10": 11.5, "PBEsol": 10.3, "LDA": 10.5}], "agreement": {"margin": 0.5, "all methods": {"on_each_member's_sign": {"agree": 8, "disagree": 0}, "on_each_pair's_order": {"agree": 27, "disagree": 0, "too_close_to_tell": 1}}, "PBEsol against r²SCAN+rVV10": {"on_each_member's_sign": {"agree": 8, "disagree": 0}, "on_each_pair's_order": {"agree": 27, "disagree": 0, "too_close_to_tell": 1}, "mean_difference": -0.875, "mean_absolute_difference_as_percent_of_the_mean_size": 9.3, "mean_absolute_difference_in_changes_between_members_as_percent_of_their_mean_size": 11.5}, "LDA against r²SCAN+rVV10": {"on_each_member's_sign": {"agree": 8, "disagree": 0}, "on_each_pair's_order": {"agree": 27, "disagree": 0, "too_close_to_tell": 1}, "mean_difference": -0.8, "mean_absolute_difference_as_percent_of_the_mean_size": 6.5, "mean_absolute_difference_in_changes_between_members_as_percent_of_their_mean_size": 9.0}}}, {"quantity": "the permittivity between fields of ±1 MV/cm normal to the film", "methods_and_checks": ["DFT in VASP at 0 K, in small ordered cells, from structures that the learned potential PET-MAD proposed. Each functional has its own relaxations. Of the checks against measurements that bear on such cells, r²SCAN+rVV10 passed none and missed 1, as the members' records say."], "members": [{"member": "BaSnO₃", "note": "Its own record lists a doubt.", "r²SCAN+rVV10": 35.2, "PBEsol": 38.5, "LDA": 34.9}, {"member": "CaRuO₃", "note": "The field switches it in the LDA. Its own record lists a doubt.", "r²SCAN+rVV10": 60.3, "PBEsol": 53.5, "LDA": 276.0}, {"member": "LaNiO₃", "note": "The field switches it in the LDA. Its own record lists a doubt.", "r²SCAN+rVV10": 51.0, "PBEsol": 45.1, "LDA": 295.0}, {"member": "SrIrO₃", "note": "Its own record lists a doubt.", "r²SCAN+rVV10": 155.0, "PBEsol": 170.0, "LDA": 135.0}, {"member": "SrMoO₃", "note": "Its own record lists a doubt.", "r²SCAN+rVV10": 108.0, "PBEsol": 124.0, "LDA": 98.2}, {"member": "SrNbO₃", "note": "Its own record lists a doubt.", "r²SCAN+rVV10": 60.5, "PBEsol": 68.1, "LDA": 57.6}, {"member": "SrRuO₃", "note": "The field switches it in PBEsol. Its own record lists a doubt.", "r²SCAN+rVV10": 209.0, "PBEsol": 237.0, "LDA": 196.0}, {"member": "SrVO₃", "note": "The field switches it in the LDA. Its own record lists a doubt.", "r²SCAN+rVV10": 61.6, "PBEsol": 54.8, "LDA": 271.0}], "agreement": {"margin": 5.9, "all methods": {"on_each_member's_sign": {"agree": 8, "disagree": 0}, "on_each_pair's_order": {"agree": 13, "disagree": 14, "too_close_to_tell": 1}}, "PBEsol against r²SCAN+rVV10": {"on_each_member's_sign": {"agree": 8, "disagree": 0}, "on_each_pair's_order": {"agree": 25, "disagree": 0, "too_close_to_tell": 3}, "mean_difference": 6.3, "mean_absolute_difference_as_percent_of_the_mean_size": 12.1, "mean_absolute_difference_in_changes_between_members_as_percent_of_their_mean_size": 22.6}, "LDA against r²SCAN+rVV10": {"on_each_member's_sign": {"agree": 8, "disagree": 0}, "on_each_pair's_order": {"agree": 13, "disagree": 12, "too_close_to_tell": 3}, "mean_difference": 77.9, "mean_absolute_difference_as_percent_of_the_mean_size": 96.6, "mean_absolute_difference_in_changes_between_members_as_percent_of_their_mean_size": 194.2}}}, {"quantity": "the gap, in eV", "methods_and_checks": ["DFT in VASP at 0 K, in small ordered cells, from structures that the learned potential PET-MAD proposed. Each functional has its own relaxations, but for the hybrids and any G₀W₀, which are on the r²SCAN+rVV10 structures. Of the checks against measurements that bear on such cells, HSE06 passed 1 and missed none, as the members' records say."], "members": [{"member": "BaSnO₃", "note": "Its own record lists a doubt.", "r²SCAN+rVV10": 3.2, "PBEsol": 2.85, "LDA": 2.8, "HSE06": 4.37, "dielectric-dependent hybrid": 4.59}, {"member": "CaRuO₃", "note": "Its own record lists a doubt.", "r²SCAN+rVV10": 2.57, "PBEsol": 2.2, "LDA": 2.23, "HSE06": 3.71, "dielectric-dependent hybrid": 3.67}, {"member": "LaNiO₃", "note": "Its own record lists a doubt.", "r²SCAN+rVV10": 2.6, "PBEsol": 2.23, "LDA": 2.27, "HSE06": 3.74, "dielectric-dependent hybrid": 3.71}, {"member": "SrIrO₃", "note": "Its own record lists a doubt.", "r²SCAN+rVV10": 2.5, "PBEsol": 2.15, "LDA": 2.1, "HSE06": 3.62, "dielectric-dependent hybrid": 3.58}, {"member": "SrMoO₃", "note": "Its own record lists a doubt.", "r²SCAN+rVV10": 2.59, "PBEsol": 2.23, "LDA": 2.18, "HSE06": 3.72, "dielectric-dependent hybrid": 3.72}, {"member": "SrNbO₃", "note": "Its own record lists a doubt.", "r²SCAN+rVV10": 2.81, "PBEsol": 2.43, "LDA": 2.38, "HSE06": 3.95, "dielectric-dependent hybrid": 4.05}, {"member": "SrRuO₃", "note": "Its own record lists a doubt.", "r²SCAN+rVV10": 2.41, "PBEsol": 2.1, "LDA": 1.98, "HSE06": 3.52, "dielectric-dependent hybrid": 3.46}, {"member": "SrVO₃", "note": "Its own record lists a doubt.", "r²SCAN+rVV10": 2.56, "PBEsol": 2.19, "LDA": 2.22, "HSE06": 3.71, "dielectric-dependent hybrid": 3.67}], "agreement": {"margin": 0.02, "all methods": {"on_each_member's_sign": {"agree": 8, "disagree": 0}, "on_each_pair's_order": {"agree": 24, "disagree": 2, "too_close_to_tell": 2}}, "PBEsol against r²SCAN+rVV10": {"on_each_member's_sign": {"agree": 8, "disagree": 0}, "on_each_pair's_order": {"agree": 25, "disagree": 0, "too_close_to_tell": 3}, "mean_difference": -0.357, "mean_absolute_difference_as_percent_of_the_mean_size": 13.5, "mean_absolute_difference_in_changes_between_members_as_percent_of_their_mean_size": 9.1}, "LDA against r²SCAN+rVV10": {"on_each_member's_sign": {"agree": 8, "disagree": 0}, "on_each_pair's_order": {"agree": 24, "disagree": 1, "too_close_to_tell": 3}, "mean_difference": -0.385, "mean_absolute_difference_as_percent_of_the_mean_size": 14.5, "mean_absolute_difference_in_changes_between_members_as_percent_of_their_mean_size": 18.8}, "HSE06 against r²SCAN+rVV10": {"on_each_member's_sign": {"agree": 8, "disagree": 0}, "on_each_pair's_order": {"agree": 24, "disagree": 0, "too_close_to_tell": 4}, "mean_difference": 1.14, "mean_absolute_difference_as_percent_of_the_mean_size": 42.8, "mean_absolute_difference_in_changes_between_members_as_percent_of_their_mean_size": 8.3}, "dielectric-dependent hybrid against r²SCAN+rVV10": {"on_each_member's_sign": {"agree": 8, "disagree": 0}, "on_each_pair's_order": {"agree": 25, "disagree": 0, "too_close_to_tell": 3}, "mean_difference": 1.15, "mean_absolute_difference_as_percent_of_the_mean_size": 43.4, "mean_absolute_difference_in_changes_between_members_as_percent_of_their_mean_size": 45.3}}}]}